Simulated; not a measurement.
{"material": "amorphous SiO₂/largely crystalline HfO₂ with an oxide layer of 75% Y and 25% Gd", "family": "dipole layers between amorphous silica and largely crystalline hafnia", "design": {"dopant": "Y", "codopant": "Gd", "share": 25}, "added_cations_1e14_per_cm2": {"Gd": 1.81, "Y": 5.44}, "method": "Learned potentials made this structure. NEP89 quenched the two films, and PET-MAD relaxed them, and then, with every mass set to 25 u, melted the middle of the stack at 5000 K, held it at 3200 K for 4.5 ps, cooled it to 1400 K in 9 ps and then to 100 K, and relaxed it. r²SCAN in VASP at 420 eV (PAW, Γ point, dipole correction) then relaxed it for up to 12 steps, towards 0.12 eV/Å. Atoms tagged 0 stayed where the potentials put them, and those tagged 2 moved as one body. A threshold shift is the vacuum step of a blank, which is the same stack with a layer of HfO₂, less this stack's. The learned potential is poor for open 4f shells, so it melted Y in place of Gd, and only the DFT relaxation tells the two apart. There Gd is trivalent, with its 4f electrons held in the core, so their levels are left out of the gap. Our DFT code has no PAW file of Eu, Gd or Yb with 4f in the core, so VASP calculated these cells. The undoped ones are our DFT code's.", "check_against_measurements": "This method missed its check: for six elements, differences between mean shifts were 0.32 V off, where 0.25 was allowed and predicting no change gives 0.44. That supports a large change's direction, and not its size. The other quantities are unchecked. Measured with Gd alone, in other stacks: about −0.35 V from a cap of unknown dose, though +0.11 V without the gate's silicon overlayer (Caraveo-Frescas et al., Applied Physics Letters, 2012). Measured with Y alone, in other stacks: −0.14 V for 0.1 nm of its oxide, and −0.22 V for 0.7 nm (Zheng et al., IEEE Transactions on Electron Devices, 2022).", "limits": "There is no silicon channel, gate metal or fixed charge, and the layer was put at the interface by hand. The potentials have no explicit long-range electrostatics. PET-MAD's energies favour large dipoles more than r²SCAN's do, so it probably exaggerates differences between layers. The slab's free faces can set its gap. The melt's height is fixed by an assumed volume for each oxide, which the added thickness mostly repeats.", "note": "This is one small glass. Its step scatters from glass to glass by 0.6 to 1.2 V, depending on the layer, so only the mean of many is a prediction. A state's shares are of its weight inside VASP's PAW spheres, and another division would give other shares.", "zero_of_the_shifts": "The blank only adds HfO₂ to HfO₂, which should shift nothing, yet its vacuum step lies 0.26 ± 0.05 V from that of the stack with no layer, for an unknown cause. So the zero of these shifts is unsure by about that much, and those from the blank were mostly more negative than the measured ones.", "threshold_shift_of_all_cells_V": {"mean": -0.417, "standard_error": 0.066, "cells": 128, "mean_from_the_stack_with_no_layer": -0.152}, "r2SCAN": {"vacuum_step_hafnia_less_silica_eV": -0.848, "slab_gap_eV": 4.212, "highest_filled_state_shares": {"O": 0.94, "Si": 0.01, "Hf": 0.01, "Y": 0.03, "Gd": 0.01}, "lowest_empty_state_shares": {"O": 0.14, "Si": 0.0, "Hf": 0.86, "Y": 0.0, "Gd": 0.0}, "threshold_shift_V": -0.567, "largest_force_left_eV_per_angstrom": 0.173, "dopants": {"Gd": {"effective_coordination_number": 4.46, "oxygen_bond_angstrom": 2.295, "share_of_its_oxygens_on_Si": 0.67, "share_of_its_oxygens_on_Hf": 0.33}, "Y": {"effective_coordination_number": 5.1, "oxygen_bond_angstrom": 2.268, "share_of_its_oxygens_on_Si": 0.4, "share_of_its_oxygens_on_Hf": 0.6}}, "Si_O_Si_bridges": 41, "oxygens_on_one_Si": 14, "O_O_bonds": 0}, "structure_from_the_learned_potentials": {"cell_angstrom": [10.5, 10.5, 29.0], "elements": "O O O O O Si Si O Si Si Si O Si Si O O O Si O Si Si O O Si Si Si O O O O O Si O O O O O O O O Si O O O Si O O O O O O O O Si O O O Si Si O Si Si Si O Si O Si O O O O O Hf O O O Hf O Hf O O O O O O O Hf O O O Hf Hf O O O O Hf O O O O O O Hf Hf O Hf O Hf O O Hf O O Hf Hf O O Hf O Hf O Hf O Hf O Hf O O Hf O Hf O O Hf O O O O O O O Hf Hf Y Y Y O O Y O O Y O O Y O O O Gd O O Gd O", "tags": "10101100000011110010110100110001001100111010000101011100101101001011011021122222121211221221222121211111111222211122211221121112221212122121121111111111111111111111", "positions_angstrom": [[9.928, 9.987, 9.605], [6.463, 9.793, 5.146], [8.551, 6.028, 12.358], [7.145, 3.904, 5.527], [6.292, 3.827, 12.648], [9.336, 0.812, 8.897], [5.062, 9.721, 5.984], [4.737, 3.018, 6.07], [2.286, 0.317, 6.064], [1.471, 7.931, 7.333], [6.609, 5.971, 8.419], [3.157, 4.156, 7.8], [2.562, 5.333, 11.696], [8.543, 2.625, 14.572], [1.142, 8.023, 8.901], [4.012, 4.632, 11.736], [5.326, 6.929, 8.045], [5.747, 4.28, 6.262], [1.326, 4.541, 12.322], [3.699, 2.698, 7.26], [0.224, 8.649, 10.05], [4.902, 2.286, 11.037], [3.79, 0.089, 5.428], [4.773, 3.355, 12.32], [8.681, 3.822, 6.095], [6.807, 9.943, 8.413], [1.32, 9.077, 11.17], [2.83, 6.657, 12.606], [4.597, 8.189, 5.874], [6.177, 4.528, 7.813], [0.676, 4.201, 8.439], [3.773, 1.873, 9.929], [8.748, 3.639, 7.715], [8.982, 10.395, 5.207], [1.014, 8.669, 17.214], [7.118, 6.107, 9.976], [1.889, 9.407, 6.775], [8.011, 6.479, 7.699], [9.697, 2.218, 9.665], [7.699, 0.757, 8.888], [2.163, 4.26, 9.091], [4.516, 2.015, 8.479], [6.587, 8.024, 12.146], [9.978, 0.842, 7.423], [9.97, 1.032, 5.807], [5.452, 10.163, 7.523], [8.366, 7.775, 5.384], [2.51, 2.915, 9.954], [2.732, 6.909, 7.08], [9.548, 7.569, 10.602], [0.962, 0.732, 5.2], [3.23, 8.193, 14.71], [3.108, 0.409, 10.115], [2.777, 9.87, 11.348], [9.45, 2.54, 5.448], [2.49, 1.681, 6.937], [4.076, 8.881, 11.34], [7.912, 9.303, 5.725], [5.706, 9.162, 11.424], [6.33, 9.327, 9.847], [9.066, 6.73, 6.439], [8.596, 6.125, 10.733], [4.341, 6.862, 6.735], [4.889, 5.607, 5.83], [2.81, 6.687, 14.243], [9.337, 5.275, 5.757], [9.734, 3.726, 8.997], [3.99, 2.634, 13.516], [0.046, 7.358, 6.769], [2.302, 5.542, 10.072], [9.327, 4.822, 10.109], [7.828, 9.237, 7.359], [9.562, 9.383, 22.314], [3.733, 2.34, 20.033], [9.614, 1.77, 15.449], [0.174, 0.633, 22.034], [6.893, 7.632, 23.405], [5.742, 2.383, 23.844], [4.302, 2.381, 22.324], [2.934, 9.374, 23.787], [9.096, 9.364, 20.157], [0.489, 5.883, 23.85], [1.676, 5.863, 19.579], [5.742, 5.886, 23.844], [5.965, 9.345, 16.444], [9.399, 2.387, 20.25], [6.894, 4.134, 23.41], [2.932, 5.878, 23.798], [2.081, 3.533, 17.905], [0.175, 4.131, 22.038], [9.559, 2.383, 22.317], [1.393, 8.837, 15.334], [2.896, 0.631, 21.839], [5.422, 4.131, 22.028], [2.933, 2.373, 23.803], [4.402, 4.383, 18.001], [9.56, 5.883, 22.313], [9.463, 4.007, 17.907], [0.49, 2.38, 23.854], [4.2, 5.894, 20.167], [8.945, 0.095, 12.35], [4.017, 9.332, 20.186], [8.404, 4.254, 14.884], [8.522, 4.14, 19.546], [10.41, 9.626, 18.516], [3.722, 0.374, 18.057], [7.36, 7.957, 16.505], [5.423, 7.629, 22.019], [4.305, 5.879, 22.324], [2.899, 7.619, 21.838], [8.181, 2.387, 23.782], [8.204, 7.438, 19.702], [6.302, 6.291, 16.534], [3.9, 7.578, 18.139], [1.642, 7.628, 23.423], [1.64, 4.128, 23.43], [8.15, 4.133, 21.825], [9.417, 2.719, 13.141], [2.652, 7.545, 19.762], [8.149, 0.637, 21.825], [6.89, 0.634, 23.408], [9.424, 5.942, 20.215], [2.648, 0.446, 19.736], [8.181, 9.384, 23.775], [2.897, 4.312, 19.58], [1.315, 3.502, 15.345], [8.016, 0.954, 19.649], [2.897, 4.121, 21.846], [0.491, 9.381, 23.851], [4.306, 9.379, 22.316], [1.037, 0.883, 18.691], [1.642, 0.629, 23.426], [1.912, 0.265, 15.2], [0.178, 7.634, 22.029], [3.102, 3.843, 16.102], [5.742, 9.383, 23.837], [8.182, 5.887, 23.777], [6.239, 0.285, 19.0], [8.152, 7.631, 21.822], [7.057, 2.723, 19.142], [6.442, 7.961, 18.785], [5.42, 0.633, 22.022], [5.412, 6.114, 18.351], [5.04, 9.368, 18.231], [0.088, 4.727, 13.99], [0.248, 0.801, 13.563], [5.135, 2.151, 18.202], [8.91, 8.056, 17.878], [9.082, 0.588, 18.041], [0.174, 2.429, 17.261], [1.435, 9.161, 19.87], [7.928, 7.503, 14.692], [6.957, 5.579, 13.918], [2.512, 0.226, 12.686], [5.841, 0.03, 12.318], [8.647, 8.52, 12.861], [7.066, 5.626, 19.345], [1.217, 6.624, 14.697], [3.65, 5.476, 14.966], [3.953, 0.702, 14.384], [7.185, 1.822, 14.31], [4.258, 2.267, 16.14], [7.38, 1.576, 12.178], [10.336, 9.227, 14.194]]}, "structure_after_r2SCAN": {"cell_angstrom": [10.5, 10.5, 29.0], "elements": "O O O O O Si Si O Si Si Si O Si Si O O O Si O Si Si O O Si Si Si O O O O O Si O O O O O O O O Si O O O Si O O O O O O O O Si O O O Si Si O Si Si Si O Si O Si O O O O O Hf O O O Hf O Hf O O O O O O O Hf O O O Hf Hf O O O O Hf O O O O O O Hf Hf O Hf O Hf O O Hf O O Hf Hf O O Hf O Hf O Hf O Hf O Hf O O Hf O Hf O O Hf O O O O O O O Hf Hf Y Y Y O O Y O O Y O O Y O O O Gd O O Gd O", "tags": "10101100000011110010110100110001001100111010000101011100101101001011011021122222121211221221222121211111111222211122211221121112221212122121121111111111111111111111", "positions_angstrom": [[9.899, 9.943, 9.541], [6.463, 9.793, 5.146], [8.568, 5.983, 12.318], [7.145, 3.904, 5.527], [6.14, 3.804, 12.619], [9.334, 0.798, 8.892], [5.062, 9.721, 5.984], [4.737, 3.018, 6.07], [2.286, 0.317, 6.064], [1.471, 7.931, 7.333], [6.609, 5.971, 8.419], [3.157, 4.156, 7.8], [2.516, 5.367, 11.56], [8.451, 2.537, 14.324], [1.146, 8.011, 8.895], [3.886, 4.53, 11.627], [5.326, 6.929, 8.045], [5.747, 4.28, 6.262], [1.196, 4.65, 12.089], [3.699, 2.698, 7.26], [0.184, 8.616, 10.014], [4.758, 2.154, 11.103], [3.79, 0.089, 5.428], [4.632, 3.311, 12.326], [8.681, 3.822, 6.095], [6.807, 9.943, 8.413], [1.259, 9.064, 11.14], [2.876, 6.658, 12.466], [4.597, 8.189, 5.874], [6.177, 4.528, 7.813], [0.676, 4.201, 8.439], [3.7, 1.822, 9.894], [8.748, 3.639, 7.715], [8.982, 10.395, 5.207], [0.856, 8.419, 16.901], [7.105, 6.07, 9.97], [1.889, 9.407, 6.775], [8.011, 6.479, 7.699], [9.713, 2.197, 9.652], [7.689, 0.765, 8.892], [2.16, 4.255, 9.063], [4.516, 2.015, 8.479], [6.482, 7.884, 12.065], [9.978, 0.842, 7.423], [9.97, 1.032, 5.807], [5.452, 10.163, 7.523], [8.366, 7.775, 5.384], [2.458, 2.887, 9.911], [2.732, 6.909, 7.08], [9.507, 7.533, 10.528], [0.962, 0.732, 5.2], [3.213, 8.127, 14.583], [3.024, 0.35, 9.96], [2.738, 9.822, 11.217], [9.45, 2.54, 5.448], [2.49, 1.681, 6.937], [4.011, 8.807, 11.17], [7.912, 9.303, 5.725], [5.63, 9.051, 11.369], [6.336, 9.325, 9.842], [9.066, 6.73, 6.439], [8.588, 6.082, 10.703], [4.341, 6.862, 6.735], [4.889, 5.607, 5.83], [2.793, 6.62, 14.099], [9.337, 5.275, 5.757], [9.745, 3.701, 8.985], [3.8, 2.675, 13.559], [0.046, 7.358, 6.769], [2.35, 5.593, 9.94], [9.305, 4.786, 10.079], [7.828, 9.237, 7.359], [9.329, 9.092, 21.908], [3.529, 2.07, 19.674], [9.512, 1.601, 15.133], [-0.058, 0.342, 21.628], [6.66, 7.342, 22.999], [5.509, 2.092, 23.438], [4.069, 2.09, 21.918], [2.701, 9.084, 23.381], [8.906, 9.079, 19.796], [0.257, 5.593, 23.444], [1.533, 5.569, 19.128], [5.51, 5.596, 23.438], [5.77, 9.233, 16.114], [9.2, 2.096, 19.866], [6.661, 3.843, 23.004], [2.7, 5.587, 23.392], [2.061, 3.222, 17.443], [-0.058, 3.841, 21.632], [9.326, 2.093, 21.911], [1.318, 8.75, 15.08], [2.664, 0.341, 21.433], [5.189, 3.84, 21.622], [2.7, 2.083, 23.397], [4.31, 4.13, 17.59], [9.328, 5.593, 21.907], [9.368, 3.697, 17.562], [0.257, 2.09, 23.448], [4.032, 5.629, 19.747], [8.85, 0.035, 12.127], [3.821, 9.039, 19.802], [8.331, 4.143, 14.707], [8.351, 3.846, 19.146], [10.222, 9.344, 18.187], [3.516, 0.097, 17.702], [7.2, 7.872, 16.265], [5.191, 7.339, 21.613], [4.072, 5.588, 21.918], [2.667, 7.328, 21.432], [7.948, 2.096, 23.376], [8.01, 7.138, 19.33], [6.184, 6.155, 16.107], [3.744, 7.325, 17.749], [1.409, 7.338, 23.017], [1.407, 3.837, 23.024], [7.917, 3.842, 21.419], [9.29, 2.664, 12.879], [2.471, 7.256, 19.351], [7.917, 0.346, 21.419], [6.658, 0.343, 23.002], [9.219, 5.65, 19.828], [2.442, 0.161, 19.364], [7.948, 9.093, 23.369], [2.764, 4.04, 19.126], [1.224, 3.321, 14.925], [7.836, 0.666, 19.26], [2.664, 3.83, 21.44], [0.258, 9.09, 23.445], [4.074, 9.089, 21.91], [0.824, 0.613, 18.375], [1.409, 0.338, 23.02], [1.827, 0.165, 15.017], [-0.055, 7.343, 21.623], [3.076, 3.525, 15.564], [5.509, 9.092, 23.431], [7.949, 5.596, 23.371], [6.038, 0.002, 18.717], [7.919, 7.34, 21.416], [6.918, 2.434, 18.737], [6.288, 7.713, 18.351], [5.187, 0.342, 21.616], [5.244, 5.865, 17.911], [4.836, 9.129, 17.905], [-0.044, 4.712, 13.764], [0.213, 0.765, 13.332], [4.978, 1.882, 17.89], [8.776, 7.774, 17.564], [8.866, 0.238, 17.653], [0.147, 2.179, 16.898], [1.265, 8.871, 19.501], [7.899, 7.462, 14.523], [6.856, 5.535, 13.858], [2.547, 0.22, 12.533], [5.721, -0.114, 12.321], [8.574, 8.483, 12.723], [6.904, 5.356, 18.883], [1.186, 6.558, 14.476], [3.59, 5.354, 14.767], [4.028, 0.426, 14.251], [7.081, 1.739, 14.085], [4.241, 1.945, 15.876], [7.266, 1.491, 11.945], [10.317, 9.163, 13.897]]}, "run_times": ["melt and quench of 2 cells with the learned potential PET-MAD, 64 runs (164 atoms): 2,762 to 4,802 s each on 4 vCPUs (AMD EPYC, Intel Xeon).", "r²SCAN relaxation in VASP, 128 runs (164 atoms): 996 to 7,577 s each on 16 vCPUs (AMD EPYC, Intel Xeon).", "HSE06 single point in VASP, 4 runs (164 atoms): 1,537 to 2,194 s each on 16 vCPUs (AMD EPYC, Intel Xeon)."]}